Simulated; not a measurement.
{"formula": "V2Co2Ir2ZnAl", "space_group": "P-4m2", "property": "electric field gradients and quadrupole couplings", "method": {"name": "r²SCAN", "program": "dft", "known_error": "These runs use the DFT code's usual PAW data, as the ground state did."}, "notes": ["The gradients are for atoms at rest. Vzz is the tensor's principal value of largest size. A coupling is the size of eQVzz/h, for the isotope's tabulated quadrupole moment Q (Stone, IAEA, INDC(NDS)-0833, 2021). A site's number counts its element's sites in the structure's order.", "Spin–orbit coupling is left out, which can move the gradients at and beside Ir. In our tests it moved some heavy elements' by next to nothing, and Bi's in Bi₂Se₃ by over half.", "The gradients are those of the magnetic state, whose order, uneven filling of the orbitals or slight distortion can give a site a gradient or an asymmetry that the structure's symmetry forbids. Where it makes a site's atoms differ, the largest is given. An NQR line leaves out the hyperfine field of that order, which would split it.", "The remaining notes are on the crystal's structure and ground state.", "r²SCAN can give a metal moments that are too large, or that the real one lacks, and can choose the wrong order."], "values": {"sites": {"V1": {"Vzz_1e21_V_per_m2": -0.57, "asymmetry": 0.0, "isotope": "51V", "quadrupole_coupling_size_MHz": 0.713, "highest_NQR_line_MHz": 0.153}, "V2": {"Vzz_1e21_V_per_m2": 0.33, "asymmetry": 0.0, "isotope": "51V", "quadrupole_coupling_size_MHz": 0.42, "highest_NQR_line_MHz": 0.09}, "Co": {"Vzz_1e21_V_per_m2": 0.66, "asymmetry": 0.43, "isotope": "59Co", "quadrupole_coupling_size_MHz": 6.73, "highest_NQR_line_MHz": 1.42}, "Ir": {"Vzz_1e21_V_per_m2": 2.24, "asymmetry": 0.14, "Vzz_axis": "at right angles to c", "isotope": "191Ir", "quadrupole_coupling_size_MHz": 44.3, "highest_NQR_line_MHz": 22.2}, "Zn": {"Vzz_1e21_V_per_m2": 0.18, "asymmetry": 0.0, "isotope": "67Zn", "quadrupole_coupling_size_MHz": 0.521, "highest_NQR_line_MHz": 0.156}, "Al": {"Vzz_1e21_V_per_m2": -0.06, "asymmetry": 0.0, "isotope": "27Al", "quadrupole_coupling_size_MHz": 0.217, "highest_NQR_line_MHz": 0.065}}}, "structure": {"cell": {"a": 4.174, "c": 5.912}, "sites": [["V", "1a", 0, 0, 0], ["V", "1c", 0.5, 0.5, 0.5], ["Co", "2g", 0, 0.5, 0.2462], ["Ir", "2g", 0, 0.5, 0.7434], ["Zn", "1b", 0.5, 0.5, 0], ["Al", "1d", 0, 0, 0.5]], "relaxed_in": "r²SCAN", "starting_structure": "a calculated one from the Open Quantum Materials Database"}, "ground_state": {"method": "r²SCAN", "program": "dft", "energy_above_hull_meV_per_atom": 0, "magnetic_order": "antiferromagnetic"}, "notes_on_the_results": {"notes": ["Among the atoms of Ir, Vzz lies along 2 different directions.", "By Löwdin's projections in the DFT code, Ir's d orbitals hold 8.11 electrons, and dxy + dx²−y² − (dxz + dyz)/2 − dz² is −0.01, with z along the axis of Vzz. These counts move charge from anions to cations, so they compare only between sites with like neighbours, and to about 0.03 electron. A positive imbalance makes Vzz more positive, but uneven p orbitals, which aren't counted, often outweigh it.", "The gradient at Ir is less sure than the known error says.", "At V1, V2, Co, Zn and Al, a coarser mesh of k-points may change the gradient by up to a quarter, or by 0.04 × 10²¹ V/m² where it is small."]}, "run_times": {"this_property": ["r²SCAN single point with electric field gradients (8 atoms, 3,872 k-points, spin-polarised): 2.0 min on 16 vCPUs (Intel Xeon).", "r²SCAN single point with electric field gradients on a coarser k-mesh as a check (8 atoms, 1,792 k-points, spin-polarised): 4.0 min on 4 vCPUs (Intel Xeon).", "r²SCAN single point (8 atoms, 864 k-points, spin-polarised): 77 s on 16 vCPUs (AMD EPYC).", "Together these used 68 vCPU-minutes."]}}